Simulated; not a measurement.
{"material": "amorphous Ge₂₂Sb₂₂Se₃₄Te₂₂", "nominal_atomic_percent": {"Ge": 22.0, "Sb": 22.0, "Se": 34.0, "Te": 22.0}, "how_its_cells_were_made": "A learned potential (a NEP) cooled 6 melts of about 100 atoms (starting temperature 1200 K) at 0.7 K/ps, under 0.3 GPa, and another, PET-MAD, annealed them. VASP, in r²SCAN+rVV10 without spin, then relaxed each glass's atoms and volume at 0 K. The melts were cooled under a load, which was chosen to bring six trial glasses near their measured densities. So fast a quench leaves more disorder than a real glass has, and the composition may really crystallise or unmix.", "cell": "Number 2 of 6. One cell's values scatter about the glass's.", "atoms_in_the_cell": {"Ge": 22, "Sb": 22, "Se": 34, "Te": 22}, "structure": {"method": "A learned potential's quench, last relaxed in r²SCAN+rVV10 by our DFT code.", "cubic_cell_side_angstrom": 14.556, "positions_angstrom": {"Ge": [[12.95, 12.04, 11.1], [3.19, 12.15, 5.1], [9.84, 6.16, 7.72], [9.89, 1.17, 1.32], [1.36, 9.22, 4.86], [4.71, 8.67, 6.54], [12.03, 1.24, 5.39], [12.51, 3.76, 5.69], [9.27, 11.91, 0.05], [1.21, 12.7, 1.28], [13.56, 5.29, 2.77], [6.63, 7.83, 3.04], [10.43, 12.14, 11.03], [0.02, 2.36, 9.39], [10.0, 6.54, 3.67], [0.2, 8.31, 1.01], [4.12, 6.62, 12.34], [12.69, 5.04, 10.08], [14.16, 12.81, 4.76], [1.6, 13.89, 8.82], [7.62, 10.21, 3.22], [5.42, 5.27, 3.9]], "Sb": [[10.08, 4.57, 14.35], [11.87, 8.42, 3.78], [6.1, 12.35, 2.67], [9.82, 13.0, 4.39], [6.1, 9.7, 9.78], [8.63, 4.4, 10.39], [4.9, 0.93, 4.78], [1.44, 10.57, 12.33], [10.16, 9.26, 6.22], [12.0, 8.51, 10.27], [7.59, 13.7, 8.86], [6.79, 8.61, 13.82], [12.46, 1.22, 12.34], [8.88, 14.35, 11.36], [1.78, 7.11, 8.93], [2.4, 3.84, 5.58], [0.56, 4.79, 0.08], [11.77, 12.83, 7.9], [2.49, 0.17, 12.13], [1.85, 2.35, 1.1], [6.96, 2.32, 6.32], [6.13, 3.6, 0.62]], "Se": [[9.92, 11.1, 8.94], [5.09, 8.09, 1.12], [8.3, 2.67, 13.91], [1.24, 11.42, 6.33], [2.9, 1.44, 6.37], [7.81, 14.26, 3.15], [11.76, 0.0, 3.27], [8.34, 6.84, 9.39], [10.02, 3.85, 8.1], [2.98, 12.78, 10.5], [10.59, 1.65, 10.58], [11.82, 2.59, 0.13], [8.58, 6.93, 1.8], [3.67, 3.5, 3.3], [13.96, 14.07, 10.35], [10.62, 13.84, 14.35], [12.02, 7.23, 7.93], [8.03, 10.69, 5.56], [13.83, 6.95, 11.24], [12.07, 11.29, 5.83], [2.55, 7.36, 6.37], [13.85, 0.03, 6.49], [5.01, 13.16, 6.2], [1.64, 8.36, 13.7], [10.54, 5.43, 11.93], [3.82, 9.98, 4.29], [4.84, 9.27, 12.11], [3.96, 10.17, 8.39], [13.69, 10.4, 9.49], [13.48, 6.7, 4.87], [13.69, 11.3, 13.25], [13.96, 3.28, 11.67], [8.62, 6.78, 5.7], [2.35, 1.59, 9.81]], "Te": [[6.74, 5.94, 12.63], [10.09, 10.81, 2.26], [6.35, 12.25, 10.95], [10.93, 4.11, 3.46], [9.93, 10.22, 12.72], [0.0, 2.99, 4.07], [0.34, 4.76, 8.13], [6.17, 1.61, 8.98], [5.29, 0.9, 0.66], [7.36, 3.54, 3.17], [14.36, 0.25, 0.54], [9.93, 0.27, 6.82], [12.34, 7.43, 0.7], [2.14, 13.93, 3.43], [2.86, 3.74, 13.34], [6.68, 12.01, 14.49], [1.7, 6.43, 2.19], [4.21, 5.98, 9.75], [5.45, 4.67, 6.55], [5.22, 0.98, 12.45], [14.44, 10.64, 2.33], [3.09, 12.08, 14.19]]}}, "density": {"method": "The volume that VASP's r²SCAN+rVV10 gave after the learned potential's quench.", "known_error": "It was about 4% under the measured density in 32 chalcogenide glasses and films.", "g_per_cm3": 5.26}, "thermal_conductivity": {"method": "Calculated by the harmonic theory of Allen and Feldman, in r²SCAN+rVV10 without spin, by our plane-wave PAW DFT code. That relaxed the cell's atoms again at its volume, to 0.003 eV/Å, and found its force constants by perturbation theory, at 300 eV and Γ. They were interpolated to 4×4×4 wavevectors, with the long-ranged forces of the Born charges. A mode's diffusivity sums its couplings to the others by the heat flux, and we gave that sum's delta function a Gaussian's standard deviation of 0.32 meV, which is four spacings of the lower half of the modes. The modes have Bose–Einstein statistics, and the structure is frozen at every temperature. Anharmonicity, the long free paths of sound waves, any electrons' heat and a film's interfaces are left out.", "known_error": "It usually reads low, and it failed its check on changes. For about 35 chalcogenide glasses and films at room temperature, it gave a median of about 0.75 of the measured value, and 0.6 to 1.15 for eight in ten. Most bulk selenides read about 0.7, as did Ge₂Sb₂Te₅, the best-measured film, while one laboratory's films and two Te-rich glasses mostly read high. It followed the changes among bulk Ge–Ga–Se glasses, but among like tellurides it did worse than assuming none. Other temperatures are unchecked, and many such glasses soften or crystallise below 600 K.", "cautions": ["Some of these results are doubtful; see the notes after them."], "at_300_k_w_per_m_k": 0.163, "along_x_y_and_z_at_300_k_w_per_m_k": [0.144, 0.175, 0.169], "by_temperature_w_per_m_k": {"100 K": 0.15, "150 K": 0.157, "200 K": 0.16, "250 K": 0.162, "300 K": 0.163, "400 K": 0.164, "500 K": 0.164, "600 K": 0.164}, "notes_on_the_results": {"cautions": ["In this cell, some interpolated modes away from Γ are imaginary, and are left out."]}}, "dielectric_response": {"method": "Perturbation theory in r²SCAN+rVV10 by our DFT code, on one shifted k-point, with the ions' part from the harmonic modes at Γ. One soft mode can dominate that part in a cell.", "known_error": "These weren't checked against measurements, and defect levels in a quenched cell's gap can inflate them. In 99 chalcogenide cells the electronic constant was a median 6% above that of a method in VASP, and the static one 9%. In this cell, the program warned that the k-points may be too few for this response.", "electronic_dielectric_constant": 13.9, "static_dielectric_constant": 30.8, "mean_born_charges_e": {"Ge": 2.38, "Sb": 2.76, "Se": -2.2, "Te": -1.74}}, "run_times": ["r²SCAN+rVV10 relaxation, perturbation theory with a field and Allen–Feldman sums in our DFT code (100 atoms): 1,163 s on 16 vCPUs (AMD EPYC)."]}